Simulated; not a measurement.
{"formula": "Cd4BeSe5", "space_group": "I-4", "property": "point defect", "of": {"defect": "N on Se's site", "site": ["Se", "8g", 0.085, 0.8198, 0.7844]}, "method": {"name": "r²SCAN+rVV10 supercell at one k-point, searched from several starting structures in PBEsol, corrected for its size, and set against HSE06's band edges", "program": "VASP 6.6.1, with our DFT code for the band edges and the permittivity, and pydefect 0.10.1 for the correction", "known_error": "Twenty-four acceptors' levels were 0.26 eV from measured ones on average, and mostly too deep; formation energies were 0.5 eV off for Schottky and Frenkel pairs, nearly all in halides, and a like calculation of neutral oxygen vacancies was 0.8 eV off."}, "notes": ["N₂ is taken as no richer than at 1000 K and 1 bar, and all else is at 0 K.", "Only the nearest neighbours are listed, so longer bonds may be left out.", "The remaining notes are on the crystal's structure and ground state.", "The gap in r²SCAN+rVV10 is typically 20 to 30% too narrow, by our tests."], "caution": "Some of these results are doubtful; see the notes after them.", "values": {"host_band_gap_eV": 1.97, "stable_charges": [1, -1], "further_charges_may_be_stable": true, "transition_levels": [{"charges": "+1/-1", "above_valence_band_eV": 0.13, "below_conduction_band_eV": 1.84}], "formation_energy_with_fermi_level_at_valence_band_top_eV": {"+1": 3.79, "-1": 4.06}, "formation_energy_with_fermi_level_in_mid_gap_eV": 3.07, "growth_for_these_energies": {"favours_the_defect": "most", "chemical_potentials_from_elements_at_0_K_eV": {"N": -1.03, "Se": -0.47}, "in_equilibrium_with": ["the phases into which the crystal would decompose, in its place", "N₂ gas at 1000 K and 1 bar", "solid BeSe from the Materials Project", "solid Be₃N₂ from the Materials Project"]}}, "structure": {"cell": {"a": 9.291, "c": 5.929}, "sites": [["Cd", "8g", 0.1036, 0.2903, 0.4995], ["Be", "2a", 0, 0, 0], ["Se", "2c", 0, 0.5, 0.25], ["Se", "8g", 0.085, 0.8198, 0.7844]], "relaxed_in": "r²SCAN+rVV10", "starting_structure": "a calculated one, made by putting other elements into a structure from the Materials Project or the Crystallography Open Database and relaxing it with the learned potential PET-OMat"}, "ground_state": {"method": "r²SCAN+rVV10", "program": "our DFT code", "energy_above_hull_meV_per_atom": 15, "magnetic_order": "none"}, "notes_on_the_results": {"notes": ["Charges from +1 to −1 were calculated, in a supercell of 50 atoms whose images lie 11.0 Å apart. There, at one mean-value k-point, away from Γ, VASP relaxed ten defect structures with PBEsol, and then, with r²SCAN+rVV10, the best at each charge that the defect held. A relaxation stops, often at its first step in the second functional, once it is predicted to gain under 4 meV more in the first or 8 meV in the second, and that gain is counted. One that runs out of steps may have up to 50 meV left. The size correction (after Kumagai and Oba) uses a static permittivity of 9.7 to 9.8 by axis. Of two sites it is on the one that is lowest at a charge of −1, by 0.53 eV in PBEsol. Its other charges were started only there, and on another site its levels may differ.", "Aligned by the mean electrostatic potential, HSE06's valence-band top lies 0.28 eV below r²SCAN+rVV10's, and its conduction-band bottom 0.22 eV above r²SCAN+rVV10's, whose gap is 1.48 eV with the supercell's settings. Unless it is said below, a deep level stays put while those edges move, so its depth changes by that edge's shift.", "The level (+1/−1) takes more than one electron at once, but there the charge 0 lies 0.04 eV higher with its hole self-trapped (and its self-interaction taken out), so near that a negative U isn't shown.", "At a charge of −1, it has 1 Be at 1.62 Å and 3 Cd at 2.20 Å, where Se had 1 Be at 2.25 Å and 3 Cd at 2.64 Å. At a charge of +1, it has 1 Be at 1.64 Å, 1 Se at 1.99 Å and 2 Cd at 2.27 Å, where Se had 1 Be at 2.25 Å and 3 Cd at 2.64 Å (of which 1 Cd is now 4.26 Å away), and lies 0.9 Å off the site, and one Se atom has moved 0.9 Å towards the defect's site.", "These energies put the crystal 15 meV per atom above its competing phases of other formulas, which is within the functional's error, so it is taken as level with them, which narrows the chemical potentials' range or fixes them.", "These further numbers aren't settled. The distortion that traps the hole costs 0.68 eV, so that its light would peak at 1.20 eV.", "With the Fermi level at the valence-band top, the formation energy is 3.96 eV at a charge of 0. By these runs that charge is never stable."]}, "run_times": {"this_property": ["Our DFT code, r²SCAN single point, 2 runs (10 atoms): 8 s (32 k-points) and 23 s (160 k-points) on 4 vCPUs (AMD EPYC).", "Our DFT code, r²SCAN single point with band energies, 2 runs (10 atoms, 32 k-points): 9 s (bands at 3 k-points) and 19 s (bands at 42 k-points) on 4 vCPUs (AMD EPYC).", "Our DFT code, HSE06 single point (10 atoms, 45 k-points): 55 s on 16 vCPUs (AMD EPYC).", "Our DFT code, r²SCAN single point with band energies (10 atoms, 5×5×5 k-mesh, bands at 4 k-points): 18 s on 4 vCPUs (AMD EPYC).", "Our DFT code, r²SCAN DFPT Γ-point phonons, permittivity and Born charges with their ground state (10 atoms, 81 k-points, 192-point k-mesh for the density and further k-points of its own for the field's response): 1.8 min on 16 vCPUs (AMD EPYC).", "pydefect, finite-size charge corrections, 15 runs: 2 to 4 s each on 4 vCPUs (AMD EPYC), summing to 34 s.", "Its runs, timed or not, include those on the perfect crystal, and any on an element, but not those behind its hull of competing phases."]}}